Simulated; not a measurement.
{"material": "amorphous SiO₂/largely crystalline HfO₂ with an oxide layer of 75% Sr and 25% Ho", "family": "dipole layers between amorphous silica and largely crystalline hafnia", "design": {"dopant": "Sr", "codopant": "Ho", "share": 25}, "added_cations_1e14_per_cm2": {"Ho": 1.81, "Sr": 5.44}, "method": "Learned potentials made this structure. NEP89 quenched the two films, and PET-MAD relaxed them, and then, with every mass set to 25 u, melted the middle of the stack at 5000 K, held it at 3200 K for 4.5 ps, cooled it to 1400 K in 9 ps and then to 100 K, and relaxed it. r²SCAN in our DFT code at 500 eV (PAW, Γ point, dipole correction) then relaxed it for up to 12 steps, towards 0.12 eV/Å. Atoms tagged 0 stayed where the potentials put them, and those tagged 2 moved as one body. The undoped stacks' and crystalline oxides' values were calculated beforehand in our DFT code, with the same PAW files. A threshold shift is the vacuum step of a blank, which is the same stack with a layer of HfO₂, less this stack's. The learned potential is poor for open 4f shells, so it melted Y in place of Ho, and only the DFT relaxation tells the two apart. There Ho is trivalent, with its 4f electrons held in the core, so their levels are left out of the gap.", "check_against_measurements": "This method missed its check: for six elements, differences between mean shifts were 0.32 V off, where 0.25 was allowed and predicting no change gives 0.44. That supports a large change's direction, and not its size. The other quantities are unchecked. No measured shift was compared for Ho. Measured with Sr alone, in other stacks: the most negative of five caps of unknown dose (Kirsch et al., Applied Physics Letters, 2008), whose shifts were 0.25 to 0.6 V in size (Sivasubramani et al., VLSI Symposium 2007).", "limits": "There is no silicon channel, gate metal or fixed charge, and the layer was put at the interface by hand. The potentials have no explicit long-range electrostatics. PET-MAD's energies favour large dipoles more than r²SCAN's do, so it probably exaggerates differences between layers. The slab's free faces can set its gap. The melt's height is fixed by an assumed volume for each oxide, which the added thickness mostly repeats.", "note": "This is one small glass. Its step scatters from glass to glass by 0.6 to 1.2 V, depending on the layer, so only the mean of many is a prediction. A state's shares are as our DFT code divides it among the atoms, and another division would give other shares.", "caution": "Some of these results are doubtful; see the notes after them.", "zero_of_the_shifts": "The blank only adds HfO₂ to HfO₂, which should shift nothing, yet its vacuum step lies 0.26 ± 0.05 V from that of the stack with no layer, for an unknown cause. So the zero of these shifts is unsure by about that much, and those from the blank were mostly more negative than the measured ones.", "threshold_shift_of_all_cells_V": {"mean": -0.954, "standard_error": 0.081, "cells": 128, "mean_from_the_stack_with_no_layer": -0.689}, "r2SCAN": {"vacuum_step_hafnia_less_silica_eV": -0.476, "slab_gap_eV": 3.931, "highest_filled_state_shares": {"O": 0.95, "Si": 0.0, "Hf": 0.03, "Sr": 0.0, "Ho": 0.02}, "lowest_empty_state_shares": {"O": 0.68, "Si": 0.21, "Hf": 0.02, "Sr": 0.07, "Ho": 0.01}, "threshold_shift_V": -1.42, "largest_force_left_eV_per_angstrom": 0.41, "dopants": {"Ho": {"effective_coordination_number": 4.91, "oxygen_bond_angstrom": 2.224, "share_of_its_oxygens_on_Si": 0.44, "share_of_its_oxygens_on_Hf": 0.56}, "Sr": {"effective_coordination_number": 5.07, "oxygen_bond_angstrom": 2.523, "share_of_its_oxygens_on_Si": 0.57, "share_of_its_oxygens_on_Hf": 0.46}}, "Si_O_Si_bridges": 41, "oxygens_on_one_Si": 14, "O_O_bonds": 0}, "structure_from_the_learned_potentials": {"cell_angstrom": [10.5, 10.5, 29.0], "elements": "O O O O Si Si O Si Si Si Si O O Si O O O O Si O O O Si O O O Si Si O Si Si Si Si O O O O Si O O O Si O Si O O O O Si O O O O O O Si Si O Si O O O O O Si O O O O Si O O Hf O O O O O O O O O O O O O O Hf O Hf O Hf O O Hf O O O O O Hf Hf O Hf O O O O O Hf O Hf Hf Hf O Hf O Hf O Hf O O O O O O Hf Hf Hf O Hf O O O Hf Hf Hf O O O O Hf Hf O Sr Sr O O O Ho Sr O Sr O O Sr Ho O Sr O O", "tags": "11100110101111110100100100100100010101110111101110000011010011101010010111211112112221122211221212112121222222211222121212121112221211212112111211111111111111111", "positions_angstrom": [[1.37, 2.488, 9.678], [2.671, 9.953, 13.735], [6.253, 4.774, 11.76], [1.158, 9.436, 7.227], [10.282, 9.322, 8.033], [6.039, 7.966, 12.478], [4.559, 9.497, 15.532], [3.871, 9.848, 6.541], [7.187, 2.069, 13.424], [7.702, 5.45, 6.492], [4.01, 0.133, 9.422], [8.155, 10.354, 10.607], [1.227, 4.563, 11.196], [8.939, 7.13, 12.776], [3.131, 9.41, 20.015], [8.263, 1.056, 14.061], [6.388, 6.367, 6.293], [2.098, 2.2, 12.131], [8.786, 3.986, 8.885], [4.925, 8.612, 6.371], [10.289, 4.549, 8.998], [4.45, 1.598, 8.862], [5.206, 7.167, 7.054], [6.598, 1.561, 11.866], [5.641, 7.363, 8.619], [8.546, 9.056, 5.453], [1.708, 9.449, 19.243], [4.771, 2.083, 7.349], [7.656, 3.997, 5.758], [1.201, 4.149, 9.597], [1.164, 9.407, 5.615], [3.706, 4.853, 7.949], [9.131, 0.048, 5.856], [4.727, 5.046, 9.281], [3.899, 6.18, 7.014], [8.225, 3.67, 10.352], [9.299, 10.493, 7.486], [7.794, 4.47, 11.756], [3.108, 2.173, 15.797], [6.407, 9.538, 12.408], [9.624, 7.906, 7.572], [9.643, 9.788, 10.95], [0.842, 3.557, 13.895], [6.651, 0.069, 11.217], [5.394, 10.256, 10.193], [0.422, 7.996, 5.207], [3.072, 4.595, 12.921], [3.462, 7.114, 10.405], [4.898, 6.684, 9.916], [3.931, 3.467, 7.117], [6.352, 2.299, 7.217], [4.395, 0.877, 6.306], [0.125, 0.099, 5.149], [2.744, 9.601, 5.356], [9.984, 6.863, 13.932], [1.528, 1.328, 10.848], [9.46, 7.758, 5.937], [7.373, 7.418, 13.294], [7.792, 2.586, 6.563], [8.871, 6.288, 5.716], [5.95, 7.233, 11.065], [0.194, 0.526, 11.38], [8.776, 5.793, 11.836], [8.246, 1.367, 5.574], [3.575, 8.817, 14.436], [8.867, 2.793, 7.774], [8.062, 3.438, 13.034], [2.251, 5.004, 8.648], [7.91, 5.144, 8.098], [1.725, 3.787, 12.589], [3.472, 9.816, 8.129], [10.428, 9.303, 9.617], [2.105, 2.234, 17.832], [8.915, 0.602, 18.184], [1.524, 9.454, 23.848], [8.538, 6.024, 20.171], [0.034, 10.32, 15.394], [8.754, 4.242, 18.249], [7.655, 5.92, 16.402], [6.767, 5.956, 23.851], [5.698, 9.484, 19.809], [3.067, 4.157, 18.085], [1.839, 7.704, 22.031], [9.582, 9.459, 23.798], [9.579, 5.963, 23.805], [1.234, 8.1, 18.449], [0.58, 2.644, 19.372], [5.62, 0.706, 23.419], [4.369, 4.213, 21.838], [8.211, 5.959, 22.329], [5.769, 5.89, 19.86], [4.757, 7.604, 19.607], [4.369, 0.706, 21.833], [7.095, 4.208, 22.035], [7.332, 5.884, 18.312], [7.094, 0.707, 22.035], [3.235, 5.911, 20.2], [4.325, 5.966, 23.796], [5.839, 2.511, 19.973], [1.114, 5.662, 16.711], [5.623, 4.208, 23.422], [4.742, 0.838, 19.687], [7.093, 7.708, 22.037], [4.57, 4.156, 19.667], [1.842, 0.706, 22.031], [9.621, 0.708, 21.845], [9.581, 2.457, 23.8], [6.768, 9.458, 23.851], [1.84, 4.21, 22.025], [2.957, 9.455, 22.315], [4.326, 9.459, 23.788], [10.057, 0.834, 19.764], [8.847, 0.677, 15.996], [0.377, 0.706, 23.426], [9.62, 4.21, 21.846], [5.619, 7.707, 23.423], [0.488, 9.474, 20.336], [0.377, 4.207, 23.426], [6.271, 0.815, 18.127], [0.374, 7.705, 23.429], [3.715, 7.197, 17.963], [1.523, 5.952, 23.849], [8.486, 9.454, 20.208], [1.524, 2.46, 23.842], [5.818, 2.204, 14.252], [3.276, 2.432, 20.162], [7.359, 2.586, 18.42], [2.96, 5.958, 22.318], [8.209, 9.458, 22.327], [4.326, 2.458, 23.787], [9.919, 4.231, 19.824], [6.768, 2.457, 23.846], [6.081, 4.15, 18.104], [6.311, 7.722, 18.145], [8.211, 2.457, 22.325], [9.903, 7.689, 19.764], [2.958, 2.459, 22.313], [3.75, 1.022, 17.962], [8.602, 2.429, 20.175], [9.622, 7.704, 21.845], [0.536, 5.894, 19.654], [2.145, 6.069, 18.361], [7.361, 9.476, 18.488], [4.369, 7.706, 21.835], [4.683, 3.27, 11.413], [2.141, 7.058, 12.31], [2.741, 0.33, 10.424], [7.534, 9.745, 16.37], [4.706, 7.91, 13.415], [1.459, 1.276, 14.634], [2.925, 4.708, 15.403], [7.856, 2.396, 16.466], [9.468, 4.351, 15.712], [0.581, 2.278, 16.505], [1.299, 0.34, 18.512], [0.399, 7.944, 15.908], [5.052, 1.063, 16.069], [9.516, 8.48, 11.919], [6.397, 7.757, 15.654], [8.864, 7.872, 18.139], [2.652, 7.529, 14.801]]}, "structure_after_r2SCAN": {"cell_angstrom": [10.5, 10.5, 29.0], "elements": "O O O O Si Si O Si Si Si Si O O Si O O O O Si O O O Si O O O Si Si O Si Si Si Si O O O O Si O O O Si O Si O O O O Si O O O O O O Si Si O Si O O O O O Si O O O O Si O O Hf O O O O O O O O O O O O O O Hf O Hf O Hf O O Hf O O O O O Hf Hf O Hf O O O O O Hf O Hf Hf Hf O Hf O Hf O Hf O O O O O O Hf Hf Hf O Hf O O O Hf Hf Hf O O O O Hf Hf O Sr Sr O O O Ho Sr O Sr O O Sr Ho O Sr O O", "tags": "11100110101111110100100100100100010101110111101110000011010011101010010111211112112221122211221212112121222222211222121212121112221211212112111211111111111111111", "positions_angstrom": [[1.418, 2.421, 9.612], [3.567, 10.283, 13.611], [6.414, 4.602, 12.149], [1.158, 9.436, 7.227], [10.282, 9.322, 8.033], [6.297, 7.781, 12.381], [5.12, 9.253, 15.431], [3.871, 9.848, 6.541], [7.416, 1.961, 13.29], [7.702, 5.45, 6.492], [4.087, 0.093, 9.402], [8.296, 10.367, 10.53], [1.424, 4.472, 11.187], [9.204, 7.033, 12.631], [3.916, 9.142, 19.633], [8.271, 0.716, 13.829], [6.388, 6.367, 6.293], [2.452, 2.126, 11.933], [8.786, 3.986, 8.885], [4.925, 8.612, 6.371], [10.296, 4.486, 9.107], [4.45, 1.598, 8.862], [5.206, 7.167, 7.054], [6.674, 1.458, 11.809], [5.641, 7.363, 8.619], [8.546, 9.056, 5.453], [2.49, 9.184, 18.87], [4.771, 2.083, 7.349], [7.656, 3.997, 5.758], [1.254, 4.085, 9.602], [1.164, 9.407, 5.615], [3.706, 4.853, 7.949], [9.131, 0.048, 5.856], [4.762, 5.032, 9.254], [3.899, 6.18, 7.014], [8.083, 3.666, 10.285], [9.299, 10.493, 7.486], [7.942, 4.362, 11.801], [3.761, 2.003, 15.623], [6.576, 9.354, 12.205], [9.624, 7.906, 7.572], [9.768, 9.795, 10.929], [1.043, 3.196, 13.685], [6.78, -0.01, 11.124], [5.524, 10.236, 10.077], [0.422, 7.996, 5.207], [3.33, 4.407, 12.896], [3.564, 7.105, 10.467], [4.954, 6.649, 9.91], [3.931, 3.467, 7.117], [6.352, 2.299, 7.217], [4.395, 0.877, 6.306], [0.125, 0.099, 5.149], [2.744, 9.601, 5.356], [10.402, 6.782, 13.635], [1.666, 1.264, 10.778], [9.46, 7.758, 5.937], [7.658, 7.301, 13.192], [7.792, 2.586, 6.563], [8.871, 6.288, 5.716], [6.142, 6.962, 11.007], [0.332, 0.515, 11.373], [8.946, 5.662, 11.753], [8.246, 1.367, 5.574], [4.045, 8.895, 14.268], [8.867, 2.793, 7.774], [8.434, 3.191, 12.865], [2.251, 5.004, 8.648], [7.91, 5.144, 8.098], [1.986, 3.627, 12.506], [3.472, 9.816, 8.129], [10.538, 9.329, 9.588], [2.855, 2.006, 17.608], [9.593, 0.361, 17.781], [2.319, 9.181, 23.473], [9.36, 5.748, 19.803], [0.511, 10.246, 14.909], [9.486, 3.928, 17.922], [8.35, 5.703, 16.117], [7.561, 5.683, 23.476], [6.475, 9.214, 19.466], [3.866, 3.898, 17.757], [2.633, 7.431, 21.657], [10.376, 9.186, 23.424], [10.373, 5.69, 23.431], [2.09, 7.813, 18.08], [1.35, 2.32, 19.144], [6.414, 0.433, 23.045], [5.163, 3.94, 21.463], [9.005, 5.686, 21.954], [6.567, 5.574, 19.566], [5.542, 7.29, 19.273], [5.163, 0.433, 21.458], [7.889, 3.935, 21.66], [8.083, 5.538, 18.027], [7.888, 0.434, 21.66], [4.025, 5.701, 19.797], [5.119, 5.693, 23.422], [6.612, 2.225, 19.592], [2.093, 5.435, 16.162], [6.417, 3.935, 23.048], [5.512, 0.543, 19.335], [7.887, 7.435, 21.663], [5.331, 3.889, 19.315], [2.636, 0.433, 21.656], [10.416, 0.435, 21.47], [10.375, 2.184, 23.425], [7.562, 9.185, 23.476], [2.634, 3.937, 21.651], [3.751, 9.182, 21.94], [5.12, 9.186, 23.413], [10.77, 0.497, 19.386], [9.284, 0.379, 15.57], [1.171, 0.433, 23.051], [10.415, 3.937, 21.471], [6.413, 7.434, 23.049], [1.288, 9.165, 19.977], [1.171, 3.934, 23.052], [6.983, 0.523, 17.704], [1.169, 7.432, 23.055], [4.671, 6.826, 17.493], [2.318, 5.68, 23.474], [9.297, 9.254, 19.844], [2.318, 2.187, 23.468], [6.157, 2.321, 14.204], [4.045, 2.167, 19.794], [8.106, 2.267, 18.064], [3.754, 5.685, 21.943], [9.003, 9.185, 21.952], [5.121, 2.186, 23.412], [10.708, 3.919, 19.461], [7.562, 2.184, 23.472], [6.802, 3.866, 17.73], [7.174, 7.408, 17.954], [9.006, 2.184, 21.951], [10.767, 7.354, 19.408], [3.752, 2.186, 21.938], [4.447, 0.71, 17.666], [9.356, 2.127, 19.801], [10.416, 7.432, 21.47], [1.323, 5.548, 19.102], [2.973, 5.825, 17.832], [8.14, 9.197, 18.165], [5.163, 7.433, 21.46], [4.921, 3.185, 11.286], [2.364, 6.836, 12.474], [2.808, 0.194, 10.378], [8.257, 9.271, 16.051], [5.0, 7.727, 13.354], [2.029, 1.215, 14.49], [4.317, 4.218, 15.144], [8.564, 2.182, 16.09], [10.199, 4.106, 15.521], [1.293, 2.121, 16.359], [2.01, 0.045, 18.131], [0.704, 7.819, 15.725], [5.584, 0.794, 15.805], [9.608, 8.438, 11.805], [6.745, 7.416, 15.573], [9.74, 7.68, 17.822], [2.804, 7.933, 14.567]]}, "notes_on_the_results": {"known_limit": "Where our DFT code holds a lanthanide's 4f shell in the core, it uses pslibrary's PAW files with an added f projector. That projector was set by agreement with VASP, so a repeat in VASP isn't wholly independent. "}, "run_times": ["melt and quench of 2 cells with the learned potential PET-MAD, 64 runs (161 atoms): 2,515 to 6,656 s each on 4 vCPUs (AMD EPYC, Intel Xeon).", "r²SCAN relaxation in our DFT code, 128 runs (161 atoms): 128 to 1,848 s each on 16 vCPUs (AMD EPYC, Intel Xeon).", "HSE06 single point in our DFT code, 4 runs (161 atoms): 502 to 836 s each on 16 vCPUs (AMD EPYC, Intel Xeon)."]}